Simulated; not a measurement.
{"formula": "Y3Si5", "space_group": "Fdd2", "property": "relaxed structure and formation energy", "method": {"name": "r²SCAN", "program": "dft", "known_error": "On alloys and other crystals with few anions or none in our tests, it missed measured formation enthalpies by 0.05 eV per atom and volumes by 1.5% on average. Its competing phases and elements may have used one too. Put on one zero, their energies agreed within 0.13 meV per atom in nine of ten, but about one magnetic run in fifty ended in another state."}, "notes": ["A learned potential took the relaxation's first steps, and DFT finished it. No distortion of lower symmetry was looked for, except any that an order of spins or orbitals brings, so the crystal may be unstable against one.", "The hull is built from a list of measured and predicted phases of these elements, in the same method. Most of those were relaxed by a learned potential and then loosely by DFT, which in a few left the potential's cell as it was.", "In our tests the cohesive energies of 22 transition metals missed by 0.4 eV per atom on average, and a compound carries its elements' errors in proportion.", "The states at the Fermi level are averaged over about 0.1 eV.", "A label such as Y1 counts that element's sites, in the structure's order.", "The formation energy is relative to hcp Y (ferromagnetic in r²SCAN, unlike the real metal; the moments lower it by about 40 meV per atom) and diamond Si."], "structure": {"cell": {"a": 5.658, "b": 16.945, "c": 13.466}, "sites": [["Y", "8a", 0, 0, 0], ["Y", "16b", -0.0002, 0.1687, 0.5046], ["Si", "8a", 0, 0, 0.4362], ["Si", "16b", 0.0135, 0.3358, 0.5867], ["Si", "16b", 0.0224, 0.1738, 0.9117]], "relaxed_in": "r²SCAN", "before_relaxation": {"source": "a calculated one from the Alexandria database", "space_group": "Fdd2", "cell": {"a": 5.653, "b": 16.946, "c": 13.442}, "sites": [["Y", "8a", 0, 0, 0], ["Y", "16b", 0.0018, 0.1689, 0.5046], ["Si", "8a", 0, 0, 0.4398], ["Si", "16b", 0.0119, 0.3357, 0.5869], ["Si", "16b", 0.0271, 0.1749, 0.9103]]}}, "values": {"formation_energy_eV_per_atom": -0.718, "energy_above_hull_meV_per_atom": 7, "cohesive_energy_eV_per_atom": 5.18, "band_gap_eV": 0.0, "states_at_fermi_level_per_eV_per_atom": 0.39, "unenhanced_sommerfeld_coefficient_mJ_per_K2_per_mol_of_atoms": 0.92, "density_g_per_cm3": 4.19, "volume_Å3_per_atom": 20.17, "magnetic_order": "none", "dimensions_of_bonding": 3, "is_polar": true, "nearest_neighbours_Å": {"Si–Si": 2.37, "Y–Si": 2.93}, "neighbours": {"Y1": "10 Si at 2.96 to 3.18 Å", "Y2": "10 Si at 2.93 to 3.21 Å", "Si1": "2 Si at 2.39 Å (112° apart) and 6 Y (2 at 2.96, 2 at 3.00 and 2 at 3.14 Å)", "Si2": "3 Si (1 at 2.37, 1 at 2.39 and 1 at 2.42 Å) and 6 Y at 2.97 to 3.11 Å", "Si3": "2 Si at 2.37 and 2.42 Å (108° apart) and 6 Y at 2.93 to 3.21 Å"}, "shortest_distances_of_other_pairs_Å": {"Y–Y": 3.85}, "lowest_mixture_of_other_formulas": [{"formula": "Y10Si17", "space_group": "Imm2", "share_of_atoms": 0.964, "formation_energy_eV_per_atom": -0.713, "structure_is_by_analogy": true}, {"formula": "YSi", "space_group": "Cmcm", "share_of_atoms": 0.036, "formation_energy_eV_per_atom": -0.9, "structure_is_from": "the Materials Project"}], "energy_above_that_mixture_meV_per_atom": 2}, "notes_on_the_results": {"notes": ["The crystal lies 7 meV per atom above another structure of this formula, one from our own calculations in space group P-62c. That structure has a formation energy of −0.725 eV per atom and 20.1 Å³ per atom, and is listed with 16 atoms in its primitive cell. On its own mesh of k-points, that structure's gap is zero in r²SCAN.", "The relaxed crystal is itself among the listed phases, one built by analogy with a form of Y₃Ge₅.", "No lower state came from starting with parallel spins."]}, "run_times": {"relaxation_and_ground_state": ["The learned potential PET-MAD, first guess at the structure, which DFT may not use (16 atoms): 11 s on 4 vCPUs (AMD EPYC).", "r²SCAN single point, 2 runs (16 atoms): 21 s (160 k-points, light settings) and 31 s (32 k-points, spin-polarised) on 4 vCPUs (AMD EPYC).", "r²SCAN single point, 3 runs (16 atoms): from 12 s to 15 s (both of those: 160 k-points, spin-polarised, light settings) on 16 vCPUs (AMD EPYC), summing to 41 s.", "r²SCAN relaxation (16 atoms, 160 k-points, 5 steps): 16 s on 16 vCPUs (AMD EPYC).", "r²SCAN single point with band energies (16 atoms, 160 k-points, bands at 121 k-points): 23 s on 16 vCPUs (AMD EPYC).", "Together these used 26 vCPU-minutes."]}}